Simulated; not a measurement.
{"formula": "CaTcF6", "space_group": "R-3", "property": "refractive index and optical absorption", "method": {"name": "r²SCAN by independent particles, moved to HSE06's gap, without excitons, local fields, phonons or spin–orbit coupling", "program": "dft", "known_error": "We have no test on magnets, and in our tests on 54 other crystals with direct gaps over 1.2 eV, it missed the refractive index measured below the gap by 3% on average."}, "notes": ["In a magnet one shift for all transitions is crude, and those within an ion's own shell, which colour many such crystals, are missing.", "The onsets share the error of HSE06's gap. In our one test on a magnet of a 4d or 5d metal HSE06's gap was about 2 eV wider than the measured one, and in 44 magnetic insulators of 3d metals it missed by 0.7 eV on average.", "The remaining notes are on the crystal's structure and ground state.", "r²SCAN can choose the wrong magnetic order, or give one to a crystal that really has none."], "caution": "The crystal's structure or ground state is in some doubt; see the notes after the results.", "values": {"refractive_index_at_long_wavelengths": 1.5, "electronic_permittivity": 2.24, "refractive_index_at_589_nm": 1.51, "refractive_index_at_589_nm_by_polarisation": {"across c": 1.51, "along c": 1.52}, "birefringence_at_long_wavelengths": 0.008, "birefringence_at_589_nm": 0.008, "abbe_number": 57, "onset_of_direct_absorption_at_1_per_μm_eV": 4.58, "onset_above_band_gap_eV": 0.04, "onset_of_direct_absorption_at_10_per_μm_eV": 7.64, "direct_absorption_at_589_nm_per_μm": 0, "efficiency_of_an_ideal_solar_cell_0.5_μm_thick_by_direct_absorption_percent": 0.0}, "structure": {"cell": {"a": 5.49, "c": 14.711}, "sites": [["Ca", "3a", 0, 0, 0], ["Tc", "3b", 0, 0, 0.5], ["F", "18f", 0.0279, 0.4018, 0.2434]], "relaxed_in": "r²SCAN", "starting_structure": "a guess, made by putting other elements into another crystal's structure, and relaxing or resizing it with learned potentials"}, "ground_state": {"method": "r²SCAN", "program": "dft", "energy_above_hull_meV_per_atom": 0, "magnetic_order": "antiferromagnetic"}, "notes_on_the_results": {"notes": ["Every transition is moved up by 1.64 eV, which makes the least direct gap 4.54 eV, as in HSE06. That is also its band gap.", "The transition across r²SCAN's least direct gap is forbidden or nearly so: its Kane energy 2|p|²/m is under 0.01 eV. No transition at that point up to 3.0 eV higher has a mean Kane energy of 1 eV.", "The polarisations' onsets lie close together: their spread, from where one reaches 1 per μm to where all do, is 0.05 eV.", "Up to 12 eV, the mean ε₂, smoothed by 0.1 eV, has peaks of 4.4 at 7.9 eV, 1.9 at 9.6 eV, 5.5 at 10.4 eV and 5.2 at 11.3 eV.", "The remaining notes are on the crystal's structure and ground state.", "Without a U, the gap in r²SCAN of a compound with moments on an open d shell can be several times too narrow."]}, "run_times": {"this_property": ["HSE06 single point (16 atoms, 32 k-points, spin-polarised): 20 s on 16 vCPUs (Intel Xeon).", "r²SCAN single point with independent-particle optics (16 atoms, 196 k-points, 140 bands, k·p interpolation between the k-points, spin-polarised): 49 s on 16 vCPUs (Intel Xeon).", "r²SCAN single point with independent-particle optics (16 atoms, 196 k-points, 1 k-point for the optics, 47 empty bands, spin-polarised): 29 s on 16 vCPUs (Intel Xeon).", "Together these used 26 vCPU-minutes."]}}